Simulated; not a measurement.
{"series": "Wet etching by HF, with 3 further water molecules: MCl₂(H₂O)–NHM(OH)₂(H₂O)", "what_changes": "the element M", "about": "These values are gathered from the members' own records, and the series may have further members that aren't given here. A pair of members is compared in the methods that have both. The methods disagree on it if two put it in opposite orders, each by more than any stated margin, and it's otherwise too close to tell if one is within that margin. Signs are counted likewise. A percentage is null where the mean size is within the margin. Agreement between methods doesn't show that they're right.", "quantities": [{"quantity": "the free-energy barrier at 25 °C, in kJ/mol, as the largest rise from the separate reactants, their complex or an intermediate", "methods_and_checks": ["Each cluster is a free molecule, whose name gives the bond that breaks after a dash, or as atoms 1 and 2 of its SMILES, and one step's rate isn't a film's etch rate. The functionals' values are def2-TZVPD single points by PySCF 2.15.1, in SMD water unless another continuum is named, on B3LYP-D4's structures, which a learned potential proposed, and with B3LYP-D4's vibrations. Any CCSD(T) is Psi4 1.11's DLPNO, with MP2's correction to the basis limit and ωB97M-V's solvation. The separate reactants are the cluster alone, and the etchant with its waters, each at 1 mol/L but for water, which is pure. Every method's barrier is along the path whose top is the lowest found by ωB97M-V, though it may start from a minimum beside that path, and every method's highest free energy is on that same path, which needn't be the lowest by the other methods. These calculations missed their check against measurements. ωB97M-V's barriers are 13 kJ/mol (17%) off on average for molecules in water, and order 49 of 53 clearly different pairs rightly, but its differences are about as far off as the measured ones are large. Against films' etch rates it's 27 kJ/mol (30%) off for Si, Ge and their compounds, and 44 (54%) too low for metals' oxides. It orders only 24 of 35 clear pairs of films rightly, and wrongly makes nitride faster than silica in dilute HF, and Ge slower than Si in H₂O₂.", "A metal starts with at most four neighbours here, fewer than it has in many solids, and so may react far more easily than its film. Its levels include its uptake of water, which is taken to be fast, so they aren't like for like with a nonmetal's. It can take up only the case's own few waters, which it shares with any second metal, so it may still have too few."], "members": [{"member": "AlCl₂(H₂O)–NHAl(OH)₂(H₂O)", "note": "Binding first. The cluster's form has NH₂(Al)(Al) and OH(Al) in place of the named form's NH(Al)(Al) and OH₂(Al), since none was found that is clearly lower by ωB97M-V.", "ωB97M-V": 63.4, "PBE0-D3(BJ)": 49.0, "r²SCAN-D4": 57.0, "LC-ωPBE-D3(BJ)": 63.8, "ωB97M-V in C-PCM": 57.7}, {"member": "GaCl₂(H₂O)–NHGa(OH)₂(H₂O)", "note": "Binding first. The cluster's form has NH₂(Ga)(Ga) and OH(Ga) in place of the named form's NH(Ga)(Ga) and OH₂(Ga), since none was found that is clearly lower by ωB97M-V.", "ωB97M-V": 56.9, "PBE0-D3(BJ)": 64.2, "r²SCAN-D4": 58.2, "LC-ωPBE-D3(BJ)": 65.5, "ωB97M-V in C-PCM": 42.7}, {"member": "InCl₂(H₂O)–NHIn(OH)₂(H₂O)", "note": "Binding first. The cluster's form has NH₂(In)(In) and OH(In) in place of the named form's NH(In)(In) and OH₂(In), since none was found that is clearly lower by ωB97M-V.", "ωB97M-V": 56.9, "PBE0-D3(BJ)": 60.7, "r²SCAN-D4": 53.6, "LC-ωPBE-D3(BJ)": 60.2, "ωB97M-V in C-PCM": 52.8}, {"member": "ScCl₂(H₂O)–NHSc(OH)₂(H₂O)", "note": "Binding first. The cluster's form has NH₂(Sc)(Sc) and OH(Sc) in place of the named form's NH(Sc)(Sc) and OH₂(Sc), since none was found that is clearly lower by ωB97M-V.", "ωB97M-V": 71.9, "PBE0-D3(BJ)": 58.7, "r²SCAN-D4": 54.8, "LC-ωPBE-D3(BJ)": 63.6, "ωB97M-V in C-PCM": 76.7}], "agreement": {"margin": 4.0, "all methods": {"on_each_member's_sign": {"agree": 4, "disagree": 0}, "on_each_pair's_order": {"agree": 0, "disagree": 4, "too_close_to_tell": 2}}, "PBE0-D3(BJ) against ωB97M-V": {"on_each_member's_sign": {"agree": 4, "disagree": 0}, "on_each_pair's_order": {"agree": 1, "disagree": 3, "too_close_to_tell": 2}, "mean_difference": -4.12, "mean_absolute_difference_as_percent_of_the_mean_size": 15.5, "mean_absolute_difference_in_changes_between_members_as_percent_of_their_mean_size": 159.4}, "r²SCAN-D4 against ωB97M-V": {"on_each_member's_sign": {"agree": 4, "disagree": 0}, "on_each_pair's_order": {"agree": 0, "disagree": 0, "too_close_to_tell": 6}, "mean_difference": -6.38, "mean_absolute_difference_as_percent_of_the_mean_size": 11.3, "mean_absolute_difference_in_changes_between_members_as_percent_of_their_mean_size": 113.2}, "LC-ωPBE-D3(BJ) against ωB97M-V": {"on_each_member's_sign": {"agree": 4, "disagree": 0}, "on_each_pair's_order": {"agree": 0, "disagree": 0, "too_close_to_tell": 6}, "mean_difference": 1.0, "mean_absolute_difference_as_percent_of_the_mean_size": 8.3, "mean_absolute_difference_in_changes_between_members_as_percent_of_their_mean_size": 104.1}, "ωB97M-V in C-PCM against ωB97M-V": {"on_each_member's_sign": {"agree": 4, "disagree": 0}, "on_each_pair's_order": {"agree": 5, "disagree": 0, "too_close_to_tell": 1}, "mean_difference": -4.8, "mean_absolute_difference_as_percent_of_the_mean_size": 11.6, "mean_absolute_difference_in_changes_between_members_as_percent_of_their_mean_size": 113.8}}}, {"quantity": "the path's highest free energy above the separate reactants at 25 °C, in kJ/mol", "methods_and_checks": ["Each cluster is a free molecule, whose name gives the bond that breaks after a dash, or as atoms 1 and 2 of its SMILES, and one step's rate isn't a film's etch rate. The functionals' values are def2-TZVPD single points by PySCF 2.15.1, in SMD water unless another continuum is named, on B3LYP-D4's structures, which a learned potential proposed, and with B3LYP-D4's vibrations. Any CCSD(T) is Psi4 1.11's DLPNO, with MP2's correction to the basis limit and ωB97M-V's solvation. The separate reactants are the cluster alone, and the etchant with its waters, each at 1 mol/L but for water, which is pure. Every method's barrier is along the path whose top is the lowest found by ωB97M-V, though it may start from a minimum beside that path, and every method's highest free energy is on that same path, which needn't be the lowest by the other methods. These calculations missed their check against measurements. ωB97M-V's barriers are 13 kJ/mol (17%) off on average for molecules in water, and order 49 of 53 clearly different pairs rightly, but its differences are about as far off as the measured ones are large. Against films' etch rates it's 27 kJ/mol (30%) off for Si, Ge and their compounds, and 44 (54%) too low for metals' oxides. It orders only 24 of 35 clear pairs of films rightly, and wrongly makes nitride faster than silica in dilute HF, and Ge slower than Si in H₂O₂.", "A metal starts with at most four neighbours here, fewer than it has in many solids, and so may react far more easily than its film. Its levels include its uptake of water, which is taken to be fast, so they aren't like for like with a nonmetal's. It can take up only the case's own few waters, which it shares with any second metal, so it may still have too few."], "members": [{"member": "AlCl₂(H₂O)–NHAl(OH)₂(H₂O)", "ωB97M-V": 15.3, "PBE0-D3(BJ)": 15.1, "r²SCAN-D4": 8.4, "LC-ωPBE-D3(BJ)": 22.3, "ωB97M-V in C-PCM": 14.2}, {"member": "GaCl₂(H₂O)–NHGa(OH)₂(H₂O)", "ωB97M-V": 40.8, "PBE0-D3(BJ)": 44.5, "r²SCAN-D4": 36.3, "LC-ωPBE-D3(BJ)": 52.0, "ωB97M-V in C-PCM": 24.9}, {"member": "InCl₂(H₂O)–NHIn(OH)₂(H₂O)", "ωB97M-V": 1.6, "PBE0-D3(BJ)": 26.2, "r²SCAN-D4": -5.4, "LC-ωPBE-D3(BJ)": 18.4, "ωB97M-V in C-PCM": -25.5}, {"member": "ScCl₂(H₂O)–NHSc(OH)₂(H₂O)", "ωB97M-V": -79.9, "PBE0-D3(BJ)": -54.1, "r²SCAN-D4": -72.0, "LC-ωPBE-D3(BJ)": -70.0, "ωB97M-V in C-PCM": -103.8}], "agreement": {"margin": 4.0, "all methods": {"on_each_member's_sign": {"agree": 3, "disagree": 1}, "on_each_pair's_order": {"agree": 5, "disagree": 1}}, "PBE0-D3(BJ) against ωB97M-V": {"on_each_member's_sign": {"agree": 3, "disagree": 0, "too_close_to_tell": 1}, "on_each_pair's_order": {"agree": 5, "disagree": 1}, "mean_difference": 13.5, "mean_absolute_difference_as_percent_of_the_mean_size": 39.5, "mean_absolute_difference_in_changes_between_members_as_percent_of_their_mean_size": 26.3}, "r²SCAN-D4 against ωB97M-V": {"on_each_member's_sign": {"agree": 3, "disagree": 0, "too_close_to_tell": 1}, "on_each_pair's_order": {"agree": 6, "disagree": 0}, "mean_difference": -2.62, "mean_absolute_difference_as_percent_of_the_mean_size": 19.1, "mean_absolute_difference_in_changes_between_members_as_percent_of_their_mean_size": 12.5}, "LC-ωPBE-D3(BJ) against ωB97M-V": {"on_each_member's_sign": {"agree": 3, "disagree": 0, "too_close_to_tell": 1}, "on_each_pair's_order": {"agree": 5, "disagree": 0, "too_close_to_tell": 1}, "mean_difference": 11.2, "mean_absolute_difference_as_percent_of_the_mean_size": 32.6, "mean_absolute_difference_in_changes_between_members_as_percent_of_their_mean_size": 8.2}, "ωB97M-V in C-PCM against ωB97M-V": {"on_each_member's_sign": {"agree": 3, "disagree": 0, "too_close_to_tell": 1}, "on_each_pair's_order": {"agree": 6, "disagree": 0}, "mean_difference": -17.0, "mean_absolute_difference_as_percent_of_the_mean_size": 49.4, "mean_absolute_difference_in_changes_between_members_as_percent_of_their_mean_size": 22.9}}}, {"quantity": "the free energy of the whole reaction with the neutral reagent, between separate molecules with no explicit water at 25 °C, in kJ/mol", "methods_and_checks": ["Each cluster is a free molecule, whose name gives the bond that breaks after a dash, or as atoms 1 and 2 of its SMILES, and one step's rate isn't a film's etch rate. The functionals' values are def2-TZVPD single points by PySCF 2.15.1, in SMD water unless another continuum is named, on B3LYP-D4's structures, which a learned potential proposed, and with B3LYP-D4's vibrations. Any CCSD(T) is Psi4 1.11's DLPNO, with MP2's correction to the basis limit and ωB97M-V's solvation. The separate reactants are the cluster alone, and the etchant with its waters, each at 1 mol/L but for water, which is pure.", "Against eight measured equilibria, ωB97M-V's net reactions are 28 kJ/mol (109%) too favourable for the four in which HF replaces a borate's OH, and 6 (47%) off on average for the rest.", "Against the NBS tables (Wagman et al., J. Phys. Chem. Ref. Data 11, Suppl. 2, 1982), ωB97M-V in SMD hydrates a lone HF 14 kJ/mol (43%) too weakly, and a water 4 kJ/mol (16%) too strongly, which by itself makes the side with HF too high."], "members": [{"member": "AlCl₂(H₂O)–NHAl(OH)₂(H₂O)", "note": "The form of [OH][Al]([OH])(<-[OH2])[NH][Al](<-[OH2])([Cl])[Cl] that is used has NH₂(Al)(Al) and OH(Al) in place of the named form's NH(Al)(Al) and OH₂(Al), since none was found that is clearly lower by ωB97M-V. The form of [NH2][Al]([OH])([OH])<-[OH2] that is used has NH₃(Al) and OH(Al) in place of the named form's NH₂(Al) and OH₂(Al), since none was found that is clearly lower by ωB97M-V.", "ωB97M-V": -78.8, "PBE0-D3(BJ)": -70.2, "r²SCAN-D4": -78.7, "LC-ωPBE-D3(BJ)": -73.9, "CCSD(T)": -82.7, "ωB97M-V in C-PCM": -68.4}, {"member": "GaCl₂(H₂O)–NHGa(OH)₂(H₂O)", "note": "The form of [OH][Ga]([OH])(<-[OH2])[NH][Ga](<-[OH2])([Cl])[Cl] that is used has NH₂(Ga)(Ga) and OH(Ga) in place of the named form's NH(Ga)(Ga) and OH₂(Ga), since none was found that is clearly lower by ωB97M-V. The form of [NH2][Ga]([OH])([OH])<-[OH2] that is used has NH₃(Ga) and OH(Ga) in place of the named form's NH₂(Ga) and OH₂(Ga), since none was found that is clearly lower by ωB97M-V.", "ωB97M-V": -36.0, "PBE0-D3(BJ)": -27.5, "r²SCAN-D4": -35.8, "LC-ωPBE-D3(BJ)": -31.9, "CCSD(T)": -33.9, "ωB97M-V in C-PCM": -27.8}, {"member": "InCl₂(H₂O)–NHIn(OH)₂(H₂O)", "note": "The form of [OH][In]([OH])(<-[OH2])[NH][In](<-[OH2])([Cl])[Cl] that is used has NH₂(In)(In) and OH(In) in place of the named form's NH(In)(In) and OH₂(In), since none was found that is clearly lower by ωB97M-V. The form of [NH2][In]([OH])([OH])<-[OH2] that is used has NH₃(In) and OH(In) in place of the named form's NH₂(In) and OH₂(In), since none was found that is clearly lower by ωB97M-V.", "ωB97M-V": -25.8, "PBE0-D3(BJ)": -17.4, "r²SCAN-D4": -25.6, "LC-ωPBE-D3(BJ)": -24.2, "CCSD(T)": -23.0, "ωB97M-V in C-PCM": -19.8}, {"member": "ScCl₂(H₂O)–NHSc(OH)₂(H₂O)", "note": "The form of [OH][Sc]([OH])(<-[OH2])[NH][Sc](<-[OH2])([Cl])[Cl] that is used has NH₂(Sc)(Sc) and OH(Sc) in place of the named form's NH(Sc)(Sc) and OH₂(Sc), since none was found that is clearly lower by ωB97M-V. The form of [NH2][Sc]([OH])([OH])<-[OH2] that is used has NH₃(Sc) and OH(Sc) in place of the named form's NH₂(Sc) and OH₂(Sc), since none was found that is clearly lower by ωB97M-V.", "ωB97M-V": -101.9, "PBE0-D3(BJ)": -94.6, "r²SCAN-D4": -103.1, "LC-ωPBE-D3(BJ)": -101.5, "CCSD(T)": -98.5, "ωB97M-V in C-PCM": -93.3}], "agreement": {"margin": 4.0, "all methods": {"on_each_member's_sign": {"agree": 4, "disagree": 0}, "on_each_pair's_order": {"agree": 6, "disagree": 0}}, "PBE0-D3(BJ) against ωB97M-V": {"on_each_member's_sign": {"agree": 4, "disagree": 0}, "on_each_pair's_order": {"agree": 6, "disagree": 0}, "mean_difference": 8.2, "mean_absolute_difference_as_percent_of_the_mean_size": 13.5, "mean_absolute_difference_in_changes_between_members_as_percent_of_their_mean_size": 1.5}, "r²SCAN-D4 against ωB97M-V": {"on_each_member's_sign": {"agree": 4, "disagree": 0}, "on_each_pair's_order": {"agree": 6, "disagree": 0}, "mean_difference": -0.175, "mean_absolute_difference_as_percent_of_the_mean_size": 0.7, "mean_absolute_difference_in_changes_between_members_as_percent_of_their_mean_size": 1.6}, "LC-ωPBE-D3(BJ) against ωB97M-V": {"on_each_member's_sign": {"agree": 4, "disagree": 0}, "on_each_pair's_order": {"agree": 6, "disagree": 0}, "mean_difference": 2.75, "mean_absolute_difference_as_percent_of_the_mean_size": 4.5, "mean_absolute_difference_in_changes_between_members_as_percent_of_their_mean_size": 5.9}, "CCSD(T) against ωB97M-V": {"on_each_member's_sign": {"agree": 4, "disagree": 0}, "on_each_pair's_order": {"agree": 6, "disagree": 0}, "mean_difference": 1.1, "mean_absolute_difference_as_percent_of_the_mean_size": 5.0, "mean_absolute_difference_in_changes_between_members_as_percent_of_their_mean_size": 8.3}, "ωB97M-V in C-PCM against ωB97M-V": {"on_each_member's_sign": {"agree": 4, "disagree": 0}, "on_each_pair's_order": {"agree": 6, "disagree": 0}, "mean_difference": 8.3, "mean_absolute_difference_as_percent_of_the_mean_size": 13.7, "mean_absolute_difference_in_changes_between_members_as_percent_of_their_mean_size": 5.0}}}]}